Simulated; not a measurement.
{"formula": "Ti4Ga2CO", "space_group": "P-3m1", "property": "optical response and colour of a metal", "method": {"name": "r²SCAN", "program": "dft", "known_error": "In our tests on 21 metals, its reflectance near 633 nm missed the measured one by 4 percentage points in the median, but by 19 to 28 in copper, TiN and AuAl₂, and in an earlier test by 38 in VN."}, "notes": ["The spectrum is that of independent particles, without local fields or spin–orbit coupling. The free electrons' damping isn't calculated, but taken as 0.1 eV. The transitions between bands are smeared by 0.1 eV, and their lifetimes, which would smooth peaks and dips, are left out.", "A reflectance is a flat surface's at normal incidence, and the colour is that of its mirror reflection in daylight. They and ε are means over polarisations. The film is free-standing and has that mean ε, and the sunlight is AM1.5G. The sphere is far smaller than the wavelength, and a value for a range is a mean over photon energy.", "The lowest plasmon is taken as the first energy at which ε₁ rises through zero with an ε₂ under 2, or under 5 if that zero is sharp. The strongest peak of energy loss can lie far higher. Over 8 eV ε₁ often grazes zero, so the plasmon can be many eV wide, and another zero could have counted. Its energy hasn't been tested against measurement."], "structure": {"cell": {"a": 3.023, "c": 13.34}, "sites": [["Ti", "2d", "1/3", "2/3", 0.0866], ["Ti", "2d", "1/3", "2/3", 0.4095], ["Ga", "2d", "1/3", "2/3", 0.7493], ["C", "1a", 0, 0, 0], ["O", "1b", 0, 0, 0.5]], "relaxed_in": "r²SCAN", "starting_structure": "a calculated one, made by putting other elements into a structure from the Materials Project or the Crystallography Open Database and relaxing it with the learned potential PET-OMat"}, "values": {"unscreened_plasma_energy_of_free_electrons_eV": 2.71, "least_unscreened_plasma_energy_over_polarisations_eV": 1.49, "polarisation_of_plasmon_and_onset": "across c", "lowest_plasmon_eV": 15.84, "interband_onset_eV": null, "reflectance_percent": {"450 nm": 46, "550 nm": 53, "633 nm": 57, "650 nm": 57}, "permittivity_at_633_nm": {"ε1": -1.6, "ε2": 22}, "interband_ε2": {"0.5 eV": 62, "0.75 eV": 47, "1 eV": 37, "1.25 eV": 32, "1.5 eV": 27, "2 eV": 21, "3 eV": 13, "5 eV": 14}, "plasmonic_quality_−ε1/ε2_at_633_nm": 0.07, "colour_CIELAB": {"L*": 78, "a*": 1, "b*": 7, "C*": 7}, "sunlight_absorbed_by_an_opaque_piece_percent": 44, "daylight_through_a_10_nm_film_percent": 25, "width_of_hyperbolic_range_eV": 0.0, "absorption_of_a_small_sphere_in_water_um2_per_um3": {"400 to 700 nm": 16, "700 to 1350 nm": 4.7}, "mean_interband_ε2_from_800_to_2500_nm": 39}, "ground_state": {"method": "r²SCAN", "program": "dft", "energy_above_hull_meV_per_atom": 62, "magnetic_order": "none"}, "notes_on_the_results": {"notes": ["The free electrons' plasma energy is 2.71 eV (3.2 across c and 1.5 along c). The plasmon is given for light polarised across c, where the crystal conducts best. That polarisation's ε₁ first rises through zero at 0.40 eV, but with an ε₂ of 73 that is too damped to count as a plasmon. The lowest zero that is sharp, or has little loss, is the plasmon at 15.84 eV.", "Up to 8 eV, the mean ε₂ of the transitions between bands has a local peak of 14 at 5.0 eV. For light polarised across c, the ε₂ of the transitions between bands is already over 1 at 0.3 eV, the lowest energy that is looked at, so no onset is given. A clear window, in which it stays under 1 just above the plasmon, is looked for only where the plasmon lies under 5 eV.", "Between 0.5 and 5 eV, a small sphere of it in water absorbs with its most prominent peak at 3.60 eV, where its cross-section for each volume is 32 μm² per μm³ and ε is 1.5 + 9.5i for the polarisation that absorbs most. The sphere's plasmon needs ε₁ near −3.5 and a small ε₂.", "From 2.53 eV to 2.90 eV, ε₁ is negative for one polarisation and positive for another, and that is the widest of several such stretches. But to count as hyperbolic it has to be larger in size than ε₂ in both, and no such range is 0.05 eV wide. Within that stretch it comes nearest at 2.77 eV, where ε is 2.1 + 13i across c and −1.8 + 11i along c."]}, "run_times": {"this_property": ["r²SCAN single point with independent-particle optics (8 atoms, 784 k-points, 97 bands, k·p interpolation between the k-points): 81 s on 4 vCPUs (AMD EPYC)."]}}